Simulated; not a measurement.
{"formula": "Tl3AgMn2Cl9", "space_group": "P-3m1", "property": "magnetocrystalline anisotropy and orbital moments", "method": {"name": "r²SCAN with spin–orbit coupling, by second variation with a local stand-in for r²SCAN's exchange–correlation kernel in the spins' response", "program": "dft", "known_error": "On 20 ferromagnetic metals in our tests, given their measured structures and orders, it had the measured easy direction for 15 and the anisotropy constant within a factor of two for 10, but another order can reverse its sign."}, "notes": ["The finest k-mesh has 1,080 points, with 203 empty bands and a smearing of 0.1 eV.", "An element's sites are numbered as they come in the structure.", "The remaining notes are on the crystal's structure and ground state.", "r²SCAN+U+rVV10 can choose the wrong magnetic order, or give one to a crystal that really has none."], "caution": "The crystal's structure or ground state is in some doubt; see the notes after the results.", "structure": {"cell": {"a": 7.056, "c": 8.664}, "sites": [["Tl", "1a", 0, 0, 0], ["Tl", "2d", "1/3", "2/3", 0.346], ["Ag", "1b", 0, 0, 0.5], ["Mn", "2d", "1/3", "2/3", 0.8349], ["Cl", "3e", 0.5, 0, 0], ["Cl", "6i", 0.171, 0.829, 0.674]], "relaxed_in": "r²SCAN+U+rVV10 (U = 1.7 eV on Mn)", "starting_structure": "a calculated one from the Alexandria database"}, "values": {"anisotropy_constant_MJ_per_m3": null}, "ground_state": {"method": "r²SCAN+U+rVV10", "program": "dft", "energy_above_hull_meV_per_atom": 17, "magnetic_order": "ferromagnetic"}, "notes_on_the_results": {"notes": ["None of the figures below is given as a value, since it is an oxide or a halide that comes out as a metal, which is often false and then spoils the anisotropy.", "Spin–orbit coupling is added to the collinear state by second variation. In r²SCAN the spin moments within atomic spheres are Ag −0.14, Mn 4.17, Cl1 0.03 μB. This calculation leaves out the U, so its moments and gap differ from the ground state's. The net spin moment gives μ₀M = 0.28 T.", "The spins come out lying in the plane at right angles to c. Along c they cost 0.0024 meV per magnetic atom more, so K = −0.0021 MJ/m³, to within about 0.0011 from the k-points and their smearing.", "Orbital moments within atomic spheres, in second variation, with the spins along c and then along a, and positive where parallel to the atom's spin: Ag 0.025 and 0.025; Mn −0.002 and −0.002 μB.", "The remaining notes are on the crystal's structure and ground state.", "The ground state's Fermi level lies about 0.6 eV below a gap of about 2.7 eV, with 1 hole between them for every 15 atoms.", "The crystal comes out as a metal with its U, which suits insulators: a U favours moments, and an order of charges or orbitals that would open a gap can be missed."]}, "run_times": {"this_property": ["r²SCAN single point with force-theorem magnetic anisotropy, 2 runs (15 atoms, 135 k-points, spin-polarised): 51 s and 3.9 min (1,080-point k-mesh for the non-self-consistent bands) on 16 vCPUs (Intel Xeon).", "pymatgen, Ewald sums of magnetic dipoles: 1 s on 4 vCPUs (AMD EPYC).", "Together these used 75 vCPU-minutes."]}}